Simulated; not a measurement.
{"formula": "Ho2Si2O7", "space_group": "Pnma", "property": "band gap", "method": {"name": "HSE06, without phonons or spin–orbit coupling", "program": "our DFT code"}, "notes": ["Real 4f levels can lie within the gap, and absorb light below it.", "The remaining notes are on the crystal's structure and ground state.", "Ho is calculated as trivalent, with its 4f electrons held in the core, so their moment and levels are left out. Its PAW file is pslibrary's, regenerated with an added f projector that was set by agreement with VASP."], "structure": {"cell": {"a": 13.592, "b": 8.091, "c": 5.014}, "sites": [["Ho", "8d", 0.1252, 0.0105, 0.1612], ["Si", "4c", 0.182, 0.25, 0.6216], ["Si", "4c", 0.4587, 0.25, 0.1248], ["O", "4c", 0.0799, 0.25, 0.4372], ["O", "4c", 0.1554, 0.25, 0.9339], ["O", "4c", 0.399, 0.25, 0.8464], ["O", "8d", 0.0481, 0.5799, 0.7918], ["O", "8d", 0.2335, 0.0846, 0.5092]], "relaxed_in": "r²SCAN", "starting_structure": "a calculated one from the Open Quantum Materials Database"}, "values": {"band_gap_eV": 6.94, "gap_type": "direct", "valence_top_at": "Γ", "conduction_bottom_at": "Γ", "least_direct_gap_eV": 6.94}, "ground_state": {"method": "r²SCAN", "program": "our DFT code", "energy_above_hull_meV_per_atom": 8, "band_gap_eV": 5.86, "magnetic_order_without_4f_moments": "none"}, "notes_on_the_results": {"notes": ["The remaining notes are on the crystal's structure and ground state.", "The crystal lies 8 meV per atom above another structure of this formula, one built by analogy with a form of Er₂Si₂O₇, in space group C2/m."], "on_the_method": {"known_error": "In our tests on 19 crystals other than halides to which it gave over 6 eV, HSE06 missed the measured gap, mostly an edge of absorption, by 0.65 eV on average, and was usually too narrow."}}, "run_times": {"this_property": ["Our DFT code, HSE06 single point with band energies (44 atoms, 18 k-points, bands at 6 k-points): 10 min on 16 vCPUs (AMD EPYC)."]}}